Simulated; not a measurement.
{"formula": "BaPtSb", "space_group": "P-6m2", "property": "surface energy and work function", "of": {"face": "(1 0 -1 0)", "terminations": ["half a plane of Ba, with Pt at 1.31 Å beneath it as cut", "half a plane of Ba, with Sb at 1.32 Å beneath it as cut"]}, "method": {"name": "r²SCAN+rVV10 on a slab", "program": "dft", "known_error": "In our r²SCAN tests, work functions were 0.2 eV too low on average and up to 0.7 (37 faces of 16 crystals), and five elements' mean surface energies within 21% of measurement; compounds' are untested."}, "notes": ["The surface stress is rough: in our test on one face of a metal, it went from 0.8 to 1.9 N/m with the mesh and the thickness.", "The cut leaves half of one plane on each side, and a face that ends in a whole plane can have very different values.", "The cut breaks 13.5 Ba–Pt (3.59 Å), 13.5 Ba–Sb (3.59 Å) and 4.5 Pt–Sb (2.63 Å) bonds per nm², for the two new faces together.", "The slab's two sides differ, so its energy and stress are their means, and any pair of numbers is in the order of the terminations.", "The slab is bare and stoichiometric. A learned potential (PET-OMat) chose its cut and starting positions, from which r²SCAN+rVV10 relaxed it, with its middle held. A reconstruction may have been missed, and no other thickness was tried.", "The values leave out spin–orbit coupling."], "caution": "The crystal's structure or ground state is in some doubt; see the notes after the results.", "structure": {"cell": {"a": 4.554, "c": 4.896}, "sites": [["Ba", "1a", 0, 0, 0], ["Pt", "1d", "1/3", "2/3", 0.5], ["Sb", "1f", "2/3", "1/3", 0.5]], "relaxed_in": "r²SCAN+rVV10", "starting_structure": "a calculated one from the Materials Project", "slab": {"atoms": 24, "thickness_A": 15.8, "surface_cell": {"a": 4.55, "b": 9.79, "gamma": 90.0}}}, "values": {"mean_surface_energy_J_per_m2": 1.07, "work_function_eV": [2.27, 2.71], "mean_tensile_surface_stress_averaged_over_directions_N_per_m": -0.6, "outer_atoms_move_out_from_slab_middle_A": [{"Ba": -0.36}, {"Ba": -0.31}]}, "ground_state": {"method": "r²SCAN+rVV10", "program": "dft", "energy_above_hull_meV_per_atom": 0, "magnetic_order": "none"}, "notes_on_the_results": {"notes": ["Another cut of this face gives 1.11 J/m², as the mean of its two sides.", "Another cut of this face gives 1.12 J/m², as the mean of its two sides.", "The remaining notes are on the crystal's structure and ground state.", "Only estimates put some other structures of this formula higher, so one may still be lower. They rest partly on a stored DFT result in the DFT code's r²SCAN, shifted by a fit to the scale of the DFT code's r²SCAN+rVV10, and partly on a structure that a learned potential relaxed, and DFT didn't."]}, "run_times": {"this_property": ["The learned potential PET-OMat, first guess at the structure, which DFT may not use (3 atoms): 15 s on 4 vCPUs (AMD EPYC).", "The learned potential PET-OMat, screening and relaxations of candidate slabs, 3 runs (at most 112 atoms): from 26 s (1 face) to 2.2 min (12 faces) on 16 vCPUs (AMD EPYC), summing to 3.1 min.", "r²SCAN+rVV10 relaxation in a fixed cell, 5 runs (cell with vacuum): from 28 s (12 atoms, 64 k-points, 5 steps) to 64 s (24 atoms, 36 k-points, 6 steps) on 16 vCPUs (AMD EPYC), summing to 4.0 min.", "r²SCAN+rVV10 single point, 7 runs: from 22 s (12 atoms, 144 k-points, cell with vacuum) to 65 s (24 atoms, 72 k-points, cell with vacuum) on 16 vCPUs (AMD EPYC), summing to 4.5 min.", "r²SCAN+rVV10 single point, 3 runs: from 56 s (3 atoms, 2,448 k-points) to 1.9 min (3 atoms, 3,168 k-points) on 4 vCPUs (AMD EPYC), summing to 4.2 min.", "Together these used 3.4 vCPU-hours.", "These runs were for 5 cuts of its faces together."]}}